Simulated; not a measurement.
{"formula": "ZnAlPSe", "space_group": "R3m", "property": "surface energy and band edges", "of": {"face": "(1 0 -1 1)", "terminations": ["Se, with Al at 0.42 Å beneath it as cut", "Zn, with P at 0.40 Å beneath it as cut"]}, "method": {"name": "r²SCAN on a slab, with HSE06 for the band edges that are marked so", "program": "dft", "known_error": "We haven't tested such a face's values against measurement."}, "notes": ["The surface stress is rough: in our test on one face of a metal, it went from 0.8 to 1.9 N/m with the mesh and the thickness.", "The cut breaks 7.8 Zn–Se (2.46 Å) and 3.9 Al–P (2.37 Å) bonds per nm², for the two new faces together.", "The slab's two sides differ, so its energy and stress are their means, and any pair of numbers is in the order of the terminations.", "The slab is bare and stoichiometric. A learned potential (PET-OMat) chose its cut and starting positions, from which r²SCAN relaxed it, with its middle held. A reconstruction may have been missed.", "The remaining notes are on the crystal's structure and ground state.", "The gap in r²SCAN is typically 20 to 30% too narrow, by our tests."], "caution": "Some of these results are doubtful; see the notes after them.", "values": {"mean_surface_energy_J_per_m2": 1.03, "ionisation_energy_eV": null, "electron_affinity_eV": null, "mean_tensile_surface_stress_averaged_over_directions_N_per_m": 0.3, "outer_atoms_move_out_from_slab_middle_A": [{"Se": 0.24}, {"Zn": -0.73}]}, "structure": {"cell": {"a": 3.924, "c": 19.337}, "sites": [["Zn", "3a", 0, 0, 0], ["Al", "3a", 0, 0, 0.4908], ["P", "3a", 0, 0, 0.1207], ["Se", "3a", 0, 0, 0.617]], "relaxed_in": "r²SCAN", "starting_structure": "a calculated one, made by putting other elements into a structure from the Materials Project or the Crystallography Open Database and relaxing it with the learned potential PET-OMat", "slab": {"atoms": 28, "thickness_A": 23.4, "surface_cell": {"a": 3.92, "b": 6.83, "gamma": 106.7}}}, "ground_state": {"method": "r²SCAN", "program": "dft", "energy_above_hull_meV_per_atom": 9, "magnetic_order": "none"}, "notes_on_the_results": {"notes": ["Once relaxed, the slab seems to have an electric field inside, which tilts its levels from one face to the other. So its levels are unreliable, and aren't given as values.", "The slab has next to no gap, because its faces have states of their own or charge passes between them. Moments or a larger reconstruction could open a gap and lower the energy."]}, "run_times": {"this_property": ["The learned potential PET-OMat, first guess at the structure, which DFT may not use (4 atoms): 7 s on 4 vCPUs (AMD EPYC).", "The learned potential PET-OMat, screening and relaxations of candidate slabs, 3 runs (at most 128 atoms): from 34 s (1 face) to 2.7 min (12 faces) on 16 vCPUs (AMD EPYC), summing to 4.2 min.", "r²SCAN relaxation in a fixed cell, 2 runs (28 atoms, cell with vacuum, 4 steps): 91 s (10 k-points) and 2.3 min (9 k-points) on 4 vCPUs.", "r²SCAN relaxation in a fixed cell, 5 runs (cell with vacuum): from 18 s (20 atoms, 15 k-points, 5 steps) to 46 s (28 atoms, 60 k-points, 2 steps) on 16 vCPUs (AMD EPYC), summing to 2.9 min.", "r²SCAN single point, 11 runs: from 6 s (4 atoms, 117 k-points) to 1.8 min (28 atoms, 18 k-points, cell with vacuum) on 4 vCPUs, summing to 6.7 min.", "r²SCAN single point, 6 runs (cell with vacuum): from 19 s (40 atoms, 9 k-points) to 2.8 min (28 atoms, 112 k-points) on 16 vCPUs (AMD EPYC), summing to 6.2 min.", "r²SCAN single point with band energies, 3 runs (cell with vacuum): from 54 s (40 atoms, 9 k-points, bands at 20 k-points) to 2.1 min (28 atoms, 112 k-points, bands at 32 k-points) on 16 vCPUs (AMD EPYC), summing to 3.9 min.", "r²SCAN single point with band energies (4 atoms, 108 k-points, bands at 1 k-point): 9 s on 4 vCPUs (AMD EPYC).", "HSE06 single point (4 atoms, 108 k-points): 9 s on 16 vCPUs (AMD EPYC).", "HSE06 single point, 3 runs (cell with vacuum): from 4.0 min (28 atoms, 4 k-points) to 9.4 min (20 atoms, 18 k-points) on 16 vCPUs (AMD EPYC), summing to 20 min.", "Together these used 11 vCPU-hours.", "These runs were for 3 cuts of its faces together."]}}